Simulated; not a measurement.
{"formula": "Cu5AlP", "space_group": "P4/mmm", "property": "Bader charges", "method": {"name": "r²SCAN, with Bader's analysis of the density", "program": "our DFT code", "known_error": "In our tests on over 100 crystals, our DFT code's and VASP's mean charges of an element differed by 0.01 e in the median, and by about 0.3 e at most, in perchlorates, where our DFT code's match a calculation with all the electrons."}, "notes": ["Sites are numbered by element in the order of the structure's list, and are given only where an element's atoms differ by 0.05 e or more.", "A Bader charge is not an oxidation state: in a salt it's usually smaller, and in an alloy it also counts how the atoms share the space.", "Our own script averages the atoms' charges, and gives any maximum of the density on a bond between two like atoms of a non-metal or metalloid to those atoms.", "Electrons between the atoms, as in an electride, count as an atom's unless the density has a maximum there."], "structure": {"cell": {"a": 3.786, "c": 6.206}, "sites": [["Cu", "1a", 0, 0, 0], ["Cu", "4i", 0, 0.5, 0.2806], ["Al", "1c", 0.5, 0.5, 0], ["P", "1b", 0, 0, 0.5]], "relaxed_in": "r²SCAN", "starting_structure": "a calculated one from the Alexandria database"}, "values": {"mean_charges_e": {"Cu": -0.17, "Al": 1.46, "P": -0.63}, "charges_of_unlike_sites_e": {"Cu1": -0.24, "Cu2": -0.15}, "mean_basin_volumes_Å3": {"Cu": 13.1, "Al": 8.2, "P": 15.4}}, "ground_state": {"method": "r²SCAN", "program": "our DFT code", "energy_above_hull_meV_per_atom": 94, "magnetic_order": "none"}, "run_times": {"this_property": ["Our DFT code, r²SCAN single point with Bader charges (7 atoms, 968 k-points): 16 s on 4 vCPUs (AMD EPYC)."]}}